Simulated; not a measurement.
{"formula": "Rh2ZnAl", "space_group": "P4/mmm", "property": "optical response and colour of a metal", "method": {"name": "r²SCAN", "program": "dft", "known_error": "In our tests on 21 metals, its reflectance near 633 nm missed the measured one by 4 percentage points in the median, but by 19 to 28 in copper, TiN and AuAl₂, and in an earlier test by 38 in VN."}, "notes": ["The spectrum is that of independent particles, without local fields or spin–orbit coupling. The free electrons' damping isn't calculated, but taken as 0.1 eV. The transitions between bands are smeared by 0.1 eV, and their lifetimes, which would smooth peaks and dips, are left out.", "A reflectance is a flat surface's at normal incidence, and the colour is that of its mirror reflection in daylight. They and ε are means over polarisations. The film is free-standing and has that mean ε, and the sunlight is AM1.5G. The sphere is far smaller than the wavelength, and a value for a range is a mean over photon energy.", "The lowest plasmon is taken as the first energy at which ε₁ rises through zero with an ε₂ under 2, or under 5 if that zero is sharp. The strongest peak of energy loss can lie far higher. Over 8 eV ε₁ often grazes zero, so the plasmon can be many eV wide, and another zero could have counted. Its energy hasn't been tested against measurement."], "structure": {"cell": {"a": 2.973, "c": 5.977}, "sites": [["Rh", "2g", 0, 0, 0.2553], ["Zn", "1c", 0.5, 0.5, 0], ["Al", "1d", 0.5, 0.5, 0.5]], "relaxed_in": "r²SCAN", "starting_structure": "a calculated one from the Open Quantum Materials Database"}, "values": {"unscreened_plasma_energy_of_free_electrons_eV": 6.04, "least_unscreened_plasma_energy_over_polarisations_eV": 5.73, "polarisation_of_plasmon_and_onset": "none, as they are those of the mean ε", "lowest_plasmon_eV": 19.4, "interband_onset_eV": null, "reflectance_percent": {"450 nm": 49, "550 nm": 48, "633 nm": 50, "650 nm": 50}, "permittivity_at_633_nm": {"ε1": -0.58, "ε2": 15}, "interband_ε2": {"0.5 eV": 22, "0.75 eV": 16, "1 eV": 15, "1.25 eV": 14, "1.5 eV": 15, "2 eV": 15, "3 eV": 12, "5 eV": 4.1}, "plasmonic_quality_−ε1/ε2_at_633_nm": 0.04, "colour_CIELAB": {"L*": 75, "a*": 1, "b*": -1, "C*": 1}, "sunlight_absorbed_by_an_opaque_piece_percent": 42, "daylight_through_a_10_nm_film_percent": 30, "width_of_hyperbolic_range_eV": 0.0, "absorption_of_a_small_sphere_in_water_um2_per_um3": {"400 to 700 nm": 18, "700 to 1350 nm": 7.8}, "mean_interband_ε2_from_800_to_2500_nm": 16}, "ground_state": {"method": "r²SCAN", "program": "dft", "energy_above_hull_meV_per_atom": 0, "magnetic_order": "none"}, "notes_on_the_results": {"notes": ["The free electrons' plasma energy is 6.04 eV (6.2 across c and 5.7 along c). The mean ε₁ first rises through zero at 2.09 eV, but with an ε₂ of 15 that is too damped to count as a plasmon. The lowest zero that is sharp, or has little loss, is the plasmon at 19.40 eV.", "Up to 8 eV, the mean ε₂ of the transitions between bands has a local peak of 9.1 at 6.2 eV. It is already over 1 at 0.3 eV, the lowest energy that is looked at, so no onset is given. A clear window, in which it stays under 1 just above the plasmon, is looked for only where the plasmon lies under 5 eV.", "Between 0.5 and 5 eV, a small sphere of it in water absorbs with its most prominent peak at 4.54 eV, where its cross-section for each volume is 69 μm² per μm³ and ε is −0.52 + 5.2i for the polarisation that absorbs most. The sphere's plasmon needs ε₁ near −3.5 and a small ε₂.", "From 4.59 eV to 4.73 eV, ε₁ is negative for one polarisation and positive for another, and that is the widest of several such stretches. But to count as hyperbolic it has to be larger in size than ε₂ in both, and no such range is 0.05 eV wide. Within that stretch it comes nearest at 4.65 eV, where ε is −0.23 + 4.9i across c and 0.22 + 4.7i along c."]}, "run_times": {"this_property": ["r²SCAN single point with independent-particle optics (4 atoms, 1,000 k-points, 28 empty bands): 2.4 min on 4 vCPUs (AMD EPYC)."]}}